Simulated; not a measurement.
{"formula": "Ag3SeF2", "space_group": "Immm", "property": "orbital make-up of the electronic states", "method": {"name": "r²SCAN, with Löwdin's projections of the states", "program": "our DFT code", "known_error": "In our tests on 61 crystals, our DFT code and VASP agreed within 0.05 eV on a centre and 1 point on a share nine times in ten, but another choice of orbitals often changes a share by 10 to 60% of itself, and typically moves a centre by 0.1 eV, or by 0.3 for an early metal's d and 0.7 for a metal's p."}, "notes": ["Our DFT code projects the states on free atoms' orbitals, made orthogonal by Löwdin's method, and our own script averages over energy, so counts and shares are approximate.", "A shell's centre is the mean energy of the middle 80% of its filled states, over all its element's atoms, and its marks are the means around their 10% and 90% points. Its count includes its share of the bonds, so a formally empty shell has one too.", "What a shell has below the lowest energy that is counted, as in the 2s bands of N, O and F, is left out, so its count can be short.", "Energies are from the Fermi level, and states are counted down to −12 eV. A shell may have gaps between its marks, so its centre is a mean and needn't be a level. Weight in a distant band can pull a mark far out, and the centre too.", "Densities of states are of both spins, and are converged to about 5%, except beside narrow peaks and in dips. Those at the Fermi level are averaged over about 0.1 eV, so beside a steep edge they take in its tail.", "The rest of the states lies in shells that aren't named, such as most elements' outer s, or in no orbital, as between the atoms. Most metals' empty p shells aren't projected on, so their neighbours' counts and shares take in part of that weight.", "These states are calculated without spin–orbit coupling, which would split Se 4p."], "values": {"filled_shells": {"Ag 4d": {"electrons_per_atom": 9.8, "centre_eV": -3.15, "lower_mark_eV": -5.1, "upper_mark_eV": -1.9}, "Se 4p": {"electrons_per_atom": 4.6, "centre_eV": -3.51, "lower_mark_eV": -5.8, "upper_mark_eV": -0.7}, "F 2p": {"electrons_per_atom": 5.7, "centre_eV": -4.54, "lower_mark_eV": -5.7, "upper_mark_eV": -2.1}}, "states_at_the_fermi_level_per_eV_per_atom": 0.24, "mean_states_per_eV_per_atom_in_ranges_from_the_fermi_level": {"−1.5 to 0 eV": 0.4, "−0.3 to 0 eV": 0.25, "0 to 0.3 eV": 0.27, "0 to 1.5 eV": 0.12}, "shares_at_the_fermi_level_percent": {"Se 4p": 45, "Ag 4d": 38, "F 2p": 10, "the rest": 7}, "states_at_the_fermi_level_per_eV_per_atom_of_its_element": {"Ag 4d": 0.18, "Se 4p": 0.65, "F 2p": 0.075}}, "structure": {"cell": {"a": 3.452, "b": 5.237, "c": 11.125}, "sites": [["Ag", "2a", 0, 0, 0], ["Ag", "4i", 0, 0, 0.3228], ["Se", "2d", 0.5, 0, 0.5], ["F", "4j", 0.5, 0, 0.1841]], "relaxed_in": "r²SCAN", "starting_structure": "a calculated one from the Alexandria database"}, "ground_state": {"method": "r²SCAN", "program": "our DFT code", "energy_above_hull_meV_per_atom": 0, "magnetic_order": "none"}, "notes_on_the_results": {"notes": ["Within 1.5 eV of the Fermi level the density of states, per eV and atom and averaged over about 0.1 eV, is highest (0.65) at −1.15 eV. Within 1.5 eV of the Fermi level it is lowest (0.022) at +1.30 eV."]}, "run_times": {"this_property": ["Our DFT code, r²SCAN single point with density of states (6 atoms, 11×11×11 k-mesh, 20×20×20 k-mesh for the density of states): 26 s on 16 vCPUs (AMD EPYC)."]}}